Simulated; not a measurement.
{"property": "adsorption energy", "adsorbate": "C4F6", "adsorbate_name": "hexafluorobutadiene", "adsorbate_formula": "C4F6", "surface": "α-cristobalite SiO₂(101) with 4.9 single silanols per nm²", "series": ["Adsorption of the fluorocarbons on α-cristobalite SiO₂(101) with 4.9 single silanols per nm², changing the carbon frame", "Adsorption of C4F6 on hydroxylated crystalline oxides, changing the oxide", "Adsorption of C4F6 on hydroxylated SiO₂, changing its form and face", "Adsorption of C4F6 on the metals, nitrides and oxides that meet in selective deposition, changing the surface", "Adsorption of C4F6 on α-cristobalite SiO₂(101), changing how the surface is ended"], "definition": "The energy of the slab with one adsorbate, less those of the relaxed clean slab and the free adsorbate, so that a negative one means binding. It has no zero-point, thermal or spin–orbit term.", "method": "Plane-wave PAW DFT, with a dipole correction and Gaussian smearing of 0.01 eV, extrapolated to none. r²SCAN+rVV10 relaxed the slabs at a cutoff of 570 eV with the Γ point. rev-vdW-DF2, RPBE-D3, HSE06-D3 and ωB97M-V are self-consistent single points on those structures, at 510 eV (570 for ωB97M-V). D3 is the dftd3 library's, with zero damping for RPBE and Becke–Johnson damping for HSE06. The free adsorbate is in a box, at Γ, relaxed from a conformer that the learned potential OrbMol chose. The DFT code's cutoffs are the middle of a smooth edge, and its single points have its search for lower electronic states. The slab's runs have no spin, and that with the adsorbate was tested for a magnetic state.", "slab": "The slab was cut from the bulk crystal, with two sheets of tetrahedra. Its lowest layers are held at the bulk's places, and their cut bonds are capped with H. Its top was annealed with the learned potential PET-MAD-S 1.6, and r²SCAN+rVV10 then chose among several forms. Its cell has 64 O, 32 Si and 16 H, and one adsorbate on one side, which is 0.61 per nm².", "search": "The learned potential PET-MAD with D3 and another learned potential proposed poses from 240 starts and 58 further moves. DFT took a few steps in 10 trials, and went on to relax 5. The search was for the whole molecule, and didn't look for its reactions, whose products may lie much lower. Starts were put in contact, so a barrier may lie between the gas and a structure here.", "known_errors": "Against 14 measured energies of small molecules on hydroxylated silica, r²SCAN+rVV10 failed our check. It missed them by 0.51 eV on average (95% of their mean), mostly binding too strongly, and changes between like cases by 0.30 eV (326%). The other methods' errors in the energies were 83% in rev-vdW-DF2, 78% in RPBE-D3, 101% in HSE06-D3 and 93% in ωB97M-V. All but one of those cases set a powder against the best site of a small patch of glass, which has deep hollows and strained Si. They leave out additions across a Si–O bond, by a rule made after the first results. On quartz, the one crystal, r²SCAN+rVV10's error was 5%. None of those adsorbates had F. In 76 adsorptions of molecules on silicon and, less often, its oxide and nitride, mostly weak ones, the mean differences from our values corrected to CCSD(T) were 8% (0.05 eV) for r²SCAN+rVV10, 10% for rev-vdW-DF2, 12% for ωB97M-V, 15% for RPBE-D3 and 17% for HSE06-D3. In 70 random cases, two searches that were at least as thorough as this one differed by over 0.05 eV in five (by up to 1.2 eV, or about 50%), and in a sixth only one of them found a minimum with the molecule whole. So a lower structure is missed in a few per cent or more. In 25 cases, 1.3 to 2 times the area moved the energy by 0.02 eV on average (1%), and 0.19 at most. In 27 cases on nine crystalline faces, a slab half as thick again moved it by 0.01 eV on average (1%) and 0.08 at most, but on rutile TiO₂(110) the thickness moved it by up to 0.3 eV (12%).", "adsorption_energy_eV": {"r²SCAN+rVV10": -0.57, "rev-vdW-DF2": -0.42, "RPBE-D3": -0.34, "HSE06-D3": -0.46, "ωB97M-V": -0.55}, "agreement": "The 5 functionals agree on the sign. They span 0.23 eV, or 40% of r²SCAN+rVV10's value.", "log10_of_the_desorption_rate_per_s": {"about": "Only an estimate, which takes the binding energy for the barrier. Its prefactor of 1e16 per second is assumed, and could be off by two or three powers of ten. Each 0.1 eV of error in the energy is about another, and r²SCAN+rVV10 mostly binds too strongly, so the true rate is probably higher, and may lie outside the range. A reaction may come first.", "150 °C": {"r²SCAN+rVV10": 9, "range_over_the_functionals": [9, 12]}, "300 °C": {"r²SCAN+rVV10": 11, "range_over_the_functionals": [11, 13]}}, "in_r²SCAN+rVV10": {"geometry": {"about": "A bond here is a distance within 0.4 Å of the sum of two covalent radii, or 0.3 Å with H.", "binding": "No atom of it is within bonding distance of the surface. It accepts 2 hydrogen bonds.", "hydrogen_bonds_ang": [{"surface O–H···F": 2.12}, {"surface O–H···F": 2.16}], "height_of_its_lowest_F_over_the_outermost_O_ang": 0.62, "its_most_changed_bonds_free_and_adsorbed_ang": {"C–F": [[1.349, 1.364], [1.312, 1.304], [1.308, 1.315], [1.312, 1.309]]}, "largest_move_in_the_slab_but_for_H_ang": {"O": 0.38}, "shortest_distance_to_its_periodic_images_ang": 8.21}, "parts_of_the_energy_eV": {"straining_the_slab": 0.06, "straining_the_adsorbate": 0.01, "joining_the_two_in_those_shapes": -0.64}, "rVV10's_term_within_the_whole_eV": -0.31, "bader_charges_e": {"net_on_the_adsorbate's_atoms": -0.02, "at_its_closest_bonds_before_and_after": {"surface H (which had bonds to 1 O)": [0.62, 0.62], "adsorbate F (which had bonds to 1 C)": [-0.65, -0.66]}}, "dipole_of_the_free_adsorbate_debye": 1.0, "shift_of_the_vacuum_level_on_adsorption_eV": -0.1, "other_relaxed_structures": [{"binding": "No atom of it is within bonding distance of the surface. It accepts 1 hydrogen bond.", "energy_from_the_same_zero_eV": -0.57}, {"binding": "No atom of it is within bonding distance of the surface, and it has no ordinary hydrogen bond.", "energy_from_the_same_zero_eV": -0.54}, {"binding": "It has become C4HF6O (with OH from the slab, bonded to the surface's Si). Within the slab 1 Si–O bond opened.", "energy_from_the_same_zero_eV": -0.27}], "structure": {"about": "In Å, from the slab's nearest atom, with z along the outward normal.", "cell_ang": [[12.857, 0.0, 0.0], [-2.052, 12.692, 0.0], [0.0, 0.0, 29.0]], "adsorbate": ["F 2.19 -1.07 1.20", "C 1.87 -2.32 1.48", "F 2.86 -2.98 2.01", "C 0.65 -2.82 1.25", "F -0.29 -1.96 0.76", "C 0.23 -4.17 1.47", "F -0.87 -4.34 2.23", "C 0.84 -5.25 0.98", "F 0.46 -6.47 1.25", "F 1.88 -5.22 0.20"], "nearest_atoms_of_the_slab": ["H 0.00 0.00 0.00", "H 3.37 0.02 -0.25", "H -1.66 -6.58 -0.38", "O 3.88 -2.65 -0.74", "O 3.82 0.86 -0.34", "O 0.14 0.56 -0.77", "O -1.92 -5.66 -0.47", "O 3.45 -7.03 -1.77", "H 4.78 -2.54 -0.40", "O 2.21 -3.70 -2.51", "O 1.84 -8.74 -0.43", "H -0.47 -8.97 -0.44", "O -0.30 -3.93 -1.78", "O 0.83 -1.55 -2.26", "O 0.86 -7.17 -2.21", "Si 2.19 -8.03 -1.85", "Si 0.00 -0.16 -2.22", "Si 3.75 -3.30 -2.23", "O -1.37 -8.94 -0.79", "O 4.60 -4.67 -2.34", "Si -1.58 -4.92 -1.88", "Si 0.73 -3.10 -2.71", "O -1.52 -0.58 -2.59", "H 2.28 -9.58 -0.24"]}}, "orbital_levels_from_the_vacuum_eV": {"about": "A thin slab's edges differ from a thick crystal's, and may be those of either face. An empty level within 1.2 eV of the vacuum is left out.", "r²SCAN+rVV10": {"clean_slab_over_the_whole_zone": {"highest_filled": -8.31, "lowest_empty": -1.59}, "free_adsorbate": {"highest_filled": -6.39, "lowest_empty": -1.8}, "with_the_adsorbate_on_the_mesh": {"highest_filled": -6.5, "lowest_empty": -1.91, "shares_of_those_on_the_adsorbate": [0.98, 0.97]}}, "HSE06": {"clean_slab_over_the_whole_zone": {"highest_filled": -9.17, "lowest_empty": -1.4}, "free_adsorbate": {"highest_filled": -7.12, "lowest_empty": -1.49}, "with_the_adsorbate_on_the_mesh": {"highest_filled": -7.21, "lowest_empty": -1.55, "shares_of_those_on_the_adsorbate": [0.98, 0.94]}}}, "runs_below": "They are those on the slab with its adsorbate, and any that ran out of memory. The references' had like inputs, and are left out with their warnings. The first steps were stopped after six on purpose, which the DFT code can call a failure.", "run_times": ["relaxations with a learned potential, and not DFT (122 atoms): 33 s on one shared H100.", "search for poses with the learned potential PET-MAD-S 1.6.0 and D3 (122 atoms): 2,177 s on 16 vCPUs (AMD EPYC).", "r²SCAN+rVV10 first steps from several poses in the DFT code, 3 runs (122 atoms): 235 to 453 s each on 8 vCPUs (AMD EPYC).", "r²SCAN+rVV10 relaxation, 5 runs (122 atoms): 60 to 176 s each on 8 vCPUs (AMD EPYC).", "r²SCAN+rVV10 single point, 4 runs (122 atoms): 259 to 407 s each on 8 vCPUs (AMD EPYC).", "rev-vdW-DF2 and RPBE single points (122 atoms): 45 s on 8 vCPUs (AMD EPYC).", "HSE06 single point (122 atoms): 12 s on one H200.", "ωB97M-V single point (122 atoms): 28 s on one H100."]}